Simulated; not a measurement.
{"formula": "Hf4Fe3Ni", "space_group": "Pmmm", "property": "plasma frequency and Fermi velocity", "method": {"name": "r²SCAN", "program": "The DFT code and BoltzTraP2 26.3.1", "known_error": "In our tests on 28 metals, its plasma frequencies missed the measured ones by 13% in the median and were mostly too high, most of all in the magnets Fe and FeSn, at 1.7 and 2.6 times the measured."}, "notes": ["BoltzTraP2 interpolated the bands from 1881 irreducible k-points. The sums over the Fermi surface are at 300 K, without spin–orbit coupling. The plasma frequency is Drude's, unscreened. All electrons are taken to have one mean free path λ, which isn't calculated. Correlations that make electrons heavier are left out.", "These are the figures of the magnetic order that is given, and can change much with that order.", "The remaining notes are on the crystal's structure and ground state.", "r²SCAN puts the magnetic metals Cr, Fe and Co too low in energy beside many of their compounds, so one that has been made can seem unstable, most of all where that element is among its competing phases.", "r²SCAN can give a metal moments that are too large, or that the real one lacks, and can choose the wrong order."], "structure": {"cell": {"a": 3.162, "b": 4.456, "c": 8.884}, "sites": [["Hf", "1a", 0, 0, 0], ["Hf", "1c", 0, 0, 0.5], ["Hf", "2r", 0, 0.5, 0.2451], ["Fe", "1f", 0.5, 0.5, 0], ["Fe", "2s", 0.5, 0, 0.2521], ["Ni", "1h", 0.5, 0.5, 0.5]], "relaxed_in": "r²SCAN", "starting_structure": "a calculated one from the Alexandria database"}, "values": {"plasma_frequency_eV": 4.36, "rms_fermi_velocity_1e5_m_per_s": 4.93, "resistivity_times_mean_free_path_1e-16_ohm_m2": 13.2, "lowest_plasma_frequency_eV": 3.91, "highest_plasma_frequency_eV": 4.76, "resistivity_times_mean_free_path_along_best_axis_1e-16_ohm_m2": 10.9, "resistivity_times_mean_free_path_along_worst_axis_1e-16_ohm_m2": 16.4, "spin_polarisation_of_current_percent": 36}, "ground_state": {"method": "r²SCAN", "program": "dft", "energy_above_hull_meV_per_atom": 71, "magnetic_order": "ferromagnetic"}, "notes_on_the_results": {"notes": ["The plasma frequency is 4.76 eV along a, 4.35 along b and 3.91 along c, with a root mean square of 4.36.", "The resistivity times λ is 10.9 × 10⁻¹⁶ Ω m² along a, 13.5 along b and 16.4 along c, with a harmonic mean of 13.2.", "The mean plasma frequency is 3.59 eV for the majority spin and 2.46 eV for the minority spin, which add in squares. In these sums the two spins have 0.32 and 0.14 states per eV and atom, with root-mean-square velocities of 4.88 and 5.05 × 10⁵ m/s. With one relaxation time, the current's spin polarisation is 36%, in favour of the majority spin."]}, "run_times": {"this_property": ["r²SCAN single point with band energies, 10 runs (8 atoms, 704 k-points, spin-polarised): from 23 s (bands at 115 k-points) to 43 s (bands at 320 k-points) on 16 vCPUs (AMD EPYC), summing to 5.7 min.", "BoltzTraP2, band interpolation and Boltzmann transport, 4 runs (8 atoms): from 6 s (15 bands, 115 irreducible k-points) to 31 s (15 bands, 1,881 irreducible k-points) on 4 vCPUs (AMD EPYC), summing to 55 s.", "Together these used 95 vCPU-minutes."]}}